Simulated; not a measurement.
{"formula": "Mg2Al2Se5", "space_group": "P-3m1", "property": "Seebeck coefficient against doping and temperature", "of": {"carriers": "electrons"}, "method": {"name": "Boltzmann equation at a constant relaxation time, on HSE06's bands with spin–orbit coupling, as our own script fitted them to its levels and r²SCAN's", "program": "The DFT code and BoltzTraP2 26.3.1", "known_error": "In our only tests with gaps over 1 eV in r²SCAN, on three oxides and TiCoSb, whose gaps reach 2.2 eV, it fell short of all 14 measured coefficients, typically by a third. Our checks add no k-points between the lines that a note describes, so a value can occasionally be off by several times what they show, above all where many bands cross near an edge, as in a supercell."}, "notes": ["Each mass is that of one parabolic band with as many electrons and the same conductivity or Seebeck coefficient.", "The values without an axis are for grains of all orientations side by side.", "While one sign of carrier conducts, the coefficient depends on how the relaxation time changes with energy, and not on its length. The second set of values has scattering in proportion to the density of states, which in doped crystals missed measurements by more, nearly always falling short, and sometimes had the wrong sign.", "Doping only moves the Fermi level in the static crystal's bands, which is crude at 10²¹ per cm³. Phonon drag and polarons are left out, and whether the crystal can be so doped or so heated isn't calculated.", "The remaining notes are on the crystal's structure and ground state.", "The gap in r²SCAN+rVV10 is typically 20 to 30% too narrow, by our tests."], "structure": {"cell": {"a": 3.873, "c": 16.034}, "sites": [["Mg", "2d", "1/3", "2/3", 0.099], ["Al", "2d", "1/3", "2/3", 0.67], ["Se", "1a", 0, 0, 0], ["Se", "2d", "1/3", "2/3", 0.3956], ["Se", "2d", "1/3", "2/3", 0.8126]], "relaxed_in": "r²SCAN+rVV10", "starting_structure": "a calculated one from the Materials Project"}, "values": {"net_doping_per_cm3": [1e+18, 1e+19, 1e+20, 1e+21], "seebeck_coefficient_microvolt_per_K": {"300 K": [-296, -126, -86, -48], "600 K": [-430, -251, -166, -86], "900 K": [-564, -376, -235, -114]}, "seebeck_coefficient_with_scattering_by_density_of_states_microvolt_per_K": {"300 K": [-246, -81, 41, -36], "600 K": [-334, -147, -3, -51], "900 K": [-409, -216, -56, -57]}, "seebeck_coefficient_by_axis_microvolt_per_K": {"a": {"300 K": [-298, -128, -90, -49], "600 K": [-438, -260, -174, -88], "900 K": [-576, -387, -243, -117]}, "c": {"300 K": [-288, -113, -57, -8], "600 K": [-388, -204, -100, -26], "900 K": [-481, -291, -146, -46]}}, "conductivity_over_relaxation_time_1e18_per_ohm_m_s": {"300 K": [0.13, 1.3, 9.5, 69], "600 K": [0.12, 1.1, 8.9, 68], "900 K": [0.095, 0.93, 8.2, 67]}, "conductivity_over_relaxation_time_by_axis_1e18_per_ohm_m_s": {"a": {"300 K": [0.16, 1.6, 13, 99], "600 K": [0.15, 1.4, 12, 98], "900 K": [0.13, 1.2, 11, 97]}, "c": {"300 K": [0.076, 0.69, 3.2, 8.6], "600 K": [0.057, 0.51, 2.7, 8.1], "900 K": [0.035, 0.32, 2.1, 7.5]}}, "undoped_seebeck_coefficient_microvolt_per_K": {"900 K": -872}, "undoped_seebeck_coefficient_with_scattering_by_density_of_states_microvolt_per_K": {"900 K": -1089}, "undoped_seebeck_coefficient_by_axis_microvolt_per_K": {"a": {"900 K": -832}, "c": {"900 K": -1227}}, "undoped_conductivity_over_relaxation_time_1e18_per_ohm_m_s": {"900 K": 1.9e-05}, "undoped_conductivity_over_relaxation_time_by_axis_1e18_per_ohm_m_s": {"a": {"900 K": 2.5e-05}, "c": {"900 K": 5.8e-06}}, "undoped_carriers_of_each_sign_per_cm3": {"900 K": 170000000000000.0}, "fermi_level_above_the_conduction_band_bottom_eV": {"300 K": [-0.02, 0.07, 0.25, 0.45], "600 K": [-0.11, 0.02, 0.2, 0.44], "900 K": [-0.25, -0.06, 0.15, 0.43]}, "conductivity_mass_in_electron_masses": {"300 K": [0.21, 0.22, 0.3, 0.41], "600 K": [0.24, 0.25, 0.32, 0.41], "900 K": [0.3, 0.3, 0.34, 0.42]}, "seebeck_mass_in_electron_masses": {"300 K": [0.21, 0.22, 0.65, 1.6], "600 K": [0.3, 0.34, 0.76, 1.5], "900 K": [0.58, 0.62, 0.93, 1.4]}, "highest_power_factor_over_relaxation_time_1e10_W_per_m_K2_s": {"300 K": 17, "600 K": 52, "900 K": 89}, "doping_at_that_power_factor_per_cm3": {"300 K": 7e+20, "600 K": 7e+20, "900 K": 8e+20}, "seebeck_coefficient_at_that_power_factor_microvolt_per_K": {"300 K": -61, "600 K": -102, "900 K": -128}, "with_a_coefficient_of_at_least_100_microvolt_per_K": {"highest_power_factor_over_relaxation_time_1e10_W_per_m_K2_s": {"300 K": 2.0}, "doping_at_that_power_factor_per_cm3": {"300 K": 2e+19}, "seebeck_coefficient_at_that_power_factor_microvolt_per_K": {"300 K": -103}}, "gap_of_these_bands_eV": 2.0}, "ground_state": {"method": "r²SCAN+rVV10", "program": "dft", "energy_above_hull_meV_per_atom": 17, "magnetic_order": "none"}, "notes_on_the_results": {"notes": ["The bands are r²SCAN's, corrected by a fit to HSE06's own levels at 35 k-points. Near the edges the fit misses a point that is left out of it by about 1 meV, on average.", "The bands have a gap of 2.00 eV, against a gap of 1.72 eV in r²SCAN with spin–orbit coupling.", "The sums count the calculated bands' states within 1.2 eV of the band edges, with BoltzTraP2's limit on the Fermi function's argument (fd._FD_XMAX) set to 60. For the second set, our script finds the mean squared velocity at each energy in bins of 0.005 meV, on up to eight randomly shifted k-meshes.", "BoltzTraP2 interpolated the bands from 984 k-points that symmetry leaves distinct, and misses further points near the edges by about 1 meV. The crystal's lattice planes lie up to 16.0 Å apart, so each k-point near a band edge was put on a line of 16 across the zone, at right angles to those planes. As a check, the sums were repeated with lines of half as many, and with a Fourier series that is smoother from one line to the next, each time with other random shifts. That changes the given tables of Seebeck coefficients and conductivities by 1% or less, with a coefficient's size taken as at least 86 μV/K and at most 500.", "The undoped values hang on the gap, and the coefficient above all on the assumption that electrons and holes have the same relaxation time. At 900 K they hold only for a perfect crystal, since a real one's defects can outnumber so few carriers. At 300 and 600 K so few carriers cross the gap that they aren't given.", "The highest power factor is sought among the dopings of 10¹⁷ to 10²¹ per cm³ that give the coefficient the carriers' own sign, and leave the Fermi level within 0.5 eV of the gap. At 300 K its coefficient is under 100 μV/K in size, so the carriers' own conduction of heat would leave a poor thermoelectric."]}, "run_times": {"this_property": ["r²SCAN single point, 2 runs (9 atoms): 9 s (72 k-points) and 9 s (225 k-points) on 4 vCPUs (AMD EPYC).", "r²SCAN single point with band energies, 2 runs (9 atoms, 72 k-points): 9 s (bands at 3 k-points) and 12 s (bands at 55 k-points) on 4 vCPUs (AMD EPYC).", "r²SCAN+SOC single point with band energies, 10 runs (9 atoms, 72 k-points): from 12 s (bands at 27 k-points) to 36 s (bands at 119 k-points) on 16 vCPUs, summing to 4.5 min.", "r²SCAN+SOC single point with band energies (9 atoms, 72 k-points, bands at 5 k-points): 18 s on 4 vCPUs (AMD EPYC).", "Gaussian-process model of a hybrid's correction to the bands, 3 runs: 1 to 2 s each on 4 vCPUs (AMD EPYC), summing to 5 s.", "HSE06+SOC single point with band energies, 2 runs (9 atoms, 25 k-points, light settings): 1.8 min (bands at 12 k-points) and 2.7 min (bands at 18 k-points) on 16 vCPUs (AMD EPYC).", "BoltzTraP2, band interpolation and Boltzmann transport, 3 runs (9 atoms, 10 bands): from 21 s (504 irreducible k-points) to 52 s (984 irreducible k-points) on 4 vCPUs (AMD EPYC), summing to 2.0 min.", "Together these used 2.6 vCPU-hours."]}}